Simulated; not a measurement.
{"material": "Sc3PbB", "space_group": "Pm-3m (221)", "method": "Plane-wave PAW DFT in our DFT code, on a perfect, fully ordered crystal, which may really be disordered, or stable only at another pressure or temperature. The main method, r²SCAN, relaxed it at 0 K within its space group, and searched its primitive cell for a lower electronic or magnetic state. Its Fermi surface is in r²SCAN, PBEsol, LAK (the meta-GGA of Lebeda, Aschebrock and Kümmel), HSE06 and r²SCAN with spin–orbit coupling, all from that structure and any moments, with no further search. Spin–orbit coupling is left out unless it's named. The interpolated bands were cut into sheets at a row of energies, for a thermal mean at 295 K, and Chambers's formula was summed over the electrons' semiclassical orbits on them, without magnetic breakdown. Except in any section on phonons, the scattering isn't calculated. Every state is assumed to have either the same mean free path λ or the same relaxation time, whose size then cancels from the weak-field Hall coefficient. In r²SCAN, PBEsol, LAK and r²SCAN with spin–orbit coupling the sheets are the program's coarser ones, since the run with the usual ones failed. The Hall tensors for assumed scattering in r²SCAN, PBEsol, LAK, HSE06 and r²SCAN with spin–orbit coupling, at 295 K, and any bands' parts of them, come instead from further runs, in which our own code summed the weak-field limit of Chambers's formula over the sheets' triangles, with no orbits. Those sheets were cut at the usual accuracy. In r²SCAN, PBEsol, LAK, HSE06 and r²SCAN with spin–orbit coupling that sum took a denser row of energies, since its terms change sharply with energy.", "definitions": "The Hall tensor R is that of E = (R B) × J, and is negative for electrons. Its mean is a third of its trace. The Hall density is 1/|eR|, from that mean, and counts the carriers only for a single round pocket. ρλ is the resistivity times an equal path, and its mean is that of the mean conductivity. The Hall mobility is the size of the mean R over the mean resistivity, so in an anisotropic metal it mixes directions. It's left out where the anisotropy is extreme, or puts it above the mobility for every choice of axes. The ballistic conductance is per area of the named plane. x lies along a, y in the plane of a and b, and z at right angles to both.", "tests": "Our tests, as shares of a Hall tensor's largest component (or of 0.5e-10 m³/C, if that is more), for assumed scattering: in the main method, finer meshes and sheets moved about 4,000 metals' tensors at 0 K by a median 0.3%, about one in 100 by over 10%, and the worst by 56%. Our own sum over the triangles stands in for the orbits where the usual sheets failed, where ρλ differs over tenfold between directions, or where the tensors at 0 and 295 K lie very far apart. In PBEsol, VASP with BoltzTraP2 repeated 131 cells of up to 8 atoms within a median 2.5% for equal paths and 5% for equal times, though a tenth were over about 20% off, and the worst 73%. The finer settings moved the mean transverse magnetoresistance at 100 T nm by a median 0.3% of itself and up to 20%, where it's over 0.001%. HSE06's k-mesh is twice as coarse as the others', and neither it nor the phonons' meshes were tested.", "lab_check": "Our Hall coefficients missed their lab check, which was fixed beforehand for equal paths. In 15 nonmagnetic compounds at room temperature, two of them silicides and none an aluminide, the main method's differed from the measured ones by a median 59%, with one sign wrong, and 5 of 14 elements' signs were wrong too. For equal times the compounds' differed by 57%, with no sign wrong. With the phonons' own scattering they differed by 39%, with no sign wrong, in the 14 that gave a value. Most of the measurements are of films or were read off figures, and three doubtful ones were left out. Other studies of three of our worst misses, which we looked for only afterwards, differ from those used by up to tenfold and lie nearer to ours, so these figures may overstate our errors up to twofold.", "series": ["Crystals in Pm-3m with 1 B, 3 Sc and 1 X in the primitive cell: Hall coefficients"], "doubts": ["Some of these results are doubtful; see the notes after them."], "with_the_phonons'_scattering": "Its phonons weren't calculated, so its stability is unchecked too.", "Hall_coefficient_at_295_K_for_assumed_scattering_1e-10_m3_C": {"r²SCAN": {"equal_mean_free_paths": 5.97, "equal_relaxation_times": -24.7}, "PBEsol": {"equal_mean_free_paths": 3.85, "equal_relaxation_times": -24.2}, "LAK": {"equal_mean_free_paths": 0.109, "equal_relaxation_times": -33.8}, "HSE06": {"equal_mean_free_paths": -0.966, "equal_relaxation_times": -43.2}, "r²SCAN with spin–orbit coupling": {"equal_mean_free_paths": 6.52, "equal_relaxation_times": -23.7}}, "its_mean_for_equal_paths": {"sign": "The methods disagree on its sign.", "range_across_methods_1e-10_m3_C": 7.49, "as_percent_of_their_mean_size": 210.0, "equal_times_give_the_opposite_sign_in": ["r²SCAN", "PBEsol", "LAK", "r²SCAN with spin–orbit coupling"]}, "from_that_mean": {"HSE06": {"sign": "as of electrons", "Hall_density_1e22_per_cm3": 6.46, "Hall_density_per_atom": 1.32, "Hall_mobility_for_each_nm_of_path_cm2_V_s": 0.101}}, "by_band_in_r²SCAN_for_equal_paths": {"about": "The bands near the Fermi level, upwards in energy, but for those with next to no part. Two that a screw axis sticks together on a face of the zone count as one.", "bands": [{"percent_of_the_conductivity": 0.1, "part_of_the_mean_Hall_coefficient_1e-10_m3_C": 0.052}, {"percent_of_the_conductivity": 1.3, "part_of_the_mean_Hall_coefficient_1e-10_m3_C": 2.63}, {"percent_of_the_conductivity": 52.8, "part_of_the_mean_Hall_coefficient_1e-10_m3_C": 38.5}, {"percent_of_the_conductivity": 44.8, "part_of_the_mean_Hall_coefficient_1e-10_m3_C": -33.8}, {"percent_of_the_conductivity": 1.0, "part_of_the_mean_Hall_coefficient_1e-10_m3_C": -1.47}]}, "magnetoresistance": {"about": "The rise of the resistivity in a field, in % and to no finer than 0.001, for equal paths. It depends only on the field times the path. A mean is over fields and currents along x, y and z. These values have no lab check.", "transverse_mean": {"r²SCAN": {"100 T nm": 8.0, "1000 T nm": 160.0}, "PBEsol": {"100 T nm": 7.6, "1000 T nm": 150.0}, "LAK": {"100 T nm": 8.3, "1000 T nm": 170.0}, "HSE06": {"100 T nm": 9.2, "1000 T nm": 190.0}, "r²SCAN with spin–orbit coupling": {"100 T nm": 7.6, "1000 T nm": 160.0}}, "longitudinal_mean": {"r²SCAN": {"100 T nm": 4.4, "1000 T nm": 42.0}, "PBEsol": {"100 T nm": 4.4, "1000 T nm": 42.0}, "LAK": {"100 T nm": 4.2, "1000 T nm": 43.0}, "HSE06": {"100 T nm": 4.5, "1000 T nm": 45.0}, "r²SCAN with spin–orbit coupling": {"100 T nm": 4.3, "1000 T nm": 42.0}}}, "Fermi_surface": {"r²SCAN": {"rho_lambda_1e-16_ohm_m2": 69.6, "mean_speed_1e5_m_s": 2.66, "ballistic_conductance_1e15_S_m2": {"(001)": 0.107, "(110)": 0.106, "(111)": 0.109}}, "PBEsol": {"rho_lambda_1e-16_ohm_m2": 58.3, "mean_speed_1e5_m_s": 2.64, "ballistic_conductance_1e15_S_m2": {"(001)": 0.128, "(110)": 0.127, "(111)": 0.13}}, "LAK": {"rho_lambda_1e-16_ohm_m2": 72.3, "mean_speed_1e5_m_s": 2.64, "ballistic_conductance_1e15_S_m2": {"(001)": 0.103, "(110)": 0.102, "(111)": 0.106}}, "HSE06": {"rho_lambda_1e-16_ohm_m2": 95.4, "mean_speed_1e5_m_s": 2.91, "ballistic_conductance_1e15_S_m2": {"(001)": 0.079, "(110)": 0.0772, "(111)": 0.0796}}, "r²SCAN with spin–orbit coupling": {"rho_lambda_1e-16_ohm_m2": 72.3, "mean_speed_1e5_m_s": 2.55, "ballistic_conductance_1e15_S_m2": {"(001)": 0.103, "(110)": 0.103, "(111)": 0.105}}}, "at_0_K": {"Hall_coefficient_1e-10_m3_C": {"r²SCAN": {"equal_mean_free_paths": 29.8, "equal_relaxation_times": -16.8}, "PBEsol": {"equal_mean_free_paths": 21.5, "equal_relaxation_times": -18.8}, "LAK": {"equal_mean_free_paths": 46.1, "equal_relaxation_times": -23.5}, "HSE06": {"equal_mean_free_paths": 39.0, "equal_relaxation_times": -39.6}, "r²SCAN with spin–orbit coupling": {"equal_mean_free_paths": 34.1, "equal_relaxation_times": -15.2}}, "largest_change_of_a_component_with_finer_meshes_and_sheets_in_r²SCAN": {"equal_mean_free_paths": {"1e-10_m3_C": 0.003, "percent_of_the_largest_component": 0.0}, "equal_relaxation_times": {"1e-10_m3_C": 0.027, "percent_of_the_largest_component": 0.2}}}, "copper_calculated_likewise": {"Hall_coefficient_at_295_K_1e-10_m3_C": {"with_the_phonons'_scattering": {"r²SCAN": -0.399, "PBEsol": -0.389, "RPBE": -0.477}, "equal_mean_free_paths": {"r²SCAN": -0.357, "PBEsol": -0.358, "LAK": -0.35, "HSE06": -0.375}, "equal_relaxation_times": {"r²SCAN": -0.452, "PBEsol": -0.453, "LAK": -0.444, "HSE06": -0.472}}, "transverse_magnetoresistance_at_100_T_nm_percent": {"r²SCAN": 0.027, "PBEsol": 0.027, "LAK": 0.027, "HSE06": 0.028}}, "structure_in_r²SCAN": {"conventional_cell": {"lengths_A": [4.6711, 4.6711, 4.6711], "angles_deg": [90.0, 90.0, 90.0]}, "primitive_vectors_A": [[4.6711, 0.0, 0.0], [0.0, 4.6711, 0.0], [0.0, 0.0, 4.6711]], "fractional_sites": [["Sc", 0.0, 0.5, 0.5], ["Sc", 0.5, 0.0, 0.5], ["Sc", 0.5, 0.5, 0.0], ["Pb", 0.0, 0.0, 0.0], ["B", 0.5, 0.5, 0.5]]}, "notes_on_the_results": {"doubts": ["The mean Hall coefficient's sign depends on the scattering: r²SCAN's for equal paths is the opposite of that for equal times, and so may be wrong.", "In r²SCAN its bands' parts of the mean Hall coefficient for equal paths nearly cancel, so unequal scattering could change even its sign."]}, "run_times": ["r²SCAN relaxation of the crystal, with a search for lower electronic states, in our DFT code (5 atoms): 26 s on 32 vCPUs (AMD EPYC).", "r²SCAN Fermi sheets at 295 K, with their orbits in a magnetic field, in our DFT code, in which at least one calculation stopped for want of memory: 30 s on 16 vCPUs (Intel Xeon).", "r²SCAN Fermi sheets at 295 K, with their orbits in a magnetic field, in our DFT code (5 atoms): 111 s on 16 vCPUs (AMD EPYC 9755).", "r²SCAN Fermi sheets at 0 K, with their orbits in a magnetic field, in our DFT code, 2 runs (5 atoms): 11 to 21 s each on 16 vCPUs (AMD EPYC, Intel Xeon).", "PBEsol Fermi sheets at 295 K, with their orbits in a magnetic field, in our DFT code, in which at least one calculation stopped for want of memory: 15 s on 16 vCPUs (AMD EPYC).", "PBEsol Fermi sheets at 295 K, with their orbits in a magnetic field, in our DFT code (5 atoms): 78 s on 16 vCPUs (AMD EPYC).", "PBEsol Fermi sheets at 0 K, with their orbits in a magnetic field, in our DFT code (5 atoms): 15 s on 16 vCPUs (Intel Xeon).", "LAK Fermi sheets at 295 K, with their orbits in a magnetic field, in our DFT code, in which at least one calculation stopped for want of memory: 32 s on 16 vCPUs (AMD EPYC).", "LAK Fermi sheets at 295 K, with their orbits in a magnetic field, in our DFT code (5 atoms): 47 s on 16 vCPUs (Intel Xeon).", "LAK Fermi sheets at 0 K, with their orbits in a magnetic field, in our DFT code (5 atoms): 12 s on 16 vCPUs (AMD EPYC).", "HSE06 Fermi sheets at 295 K, with their orbits in a magnetic field, in our DFT code (5 atoms): 225 s on 16 vCPUs (Intel Xeon).", "HSE06 Fermi sheets at 0 K, with their orbits in a magnetic field, in our DFT code (5 atoms): 43 s on 16 vCPUs (Intel Xeon).", "r²SCAN with spin–orbit coupling Fermi sheets at 295 K, with their orbits in a magnetic field, in our DFT code, in which at least one calculation stopped for want of memory: 141 s on 16 vCPUs (Intel Xeon).", "r²SCAN with spin–orbit coupling Fermi sheets at 295 K, with their orbits in a magnetic field, in our DFT code (5 atoms): 67 s on 16 vCPUs (AMD EPYC 9755).", "r²SCAN with spin–orbit coupling Fermi sheets at 0 K, with their orbits in a magnetic field, in our DFT code (5 atoms): 47 s on 16 vCPUs (Intel Xeon).", "r²SCAN Fermi sheets at 295 K, for the sum over their triangles, in our DFT code, 2 runs (5 atoms): 295 to 332 s each on 16 vCPUs (AMD EPYC, Intel Xeon).", "PBEsol Fermi sheets at 295 K, for the sum over their triangles, in our DFT code, 2 runs (5 atoms): 361 to 547 s each on 16 vCPUs (Intel Xeon).", "LAK Fermi sheets at 295 K, for the sum over their triangles, in our DFT code, 2 runs (5 atoms): 309 to 736 s each on 16 vCPUs (Intel Xeon).", "HSE06 Fermi sheets at 295 K, for the sum over their triangles, in our DFT code, 2 runs (5 atoms): 159 to 251 s each on 16 vCPUs (AMD EPYC).", "r²SCAN with spin–orbit coupling Fermi sheets at 295 K, for the sum over their triangles, in our DFT code, in which at least one calculation stopped for want of memory, 2 runs: 32 to 50 s each on 16 vCPUs (AMD EPYC, Intel Xeon).", "r²SCAN with spin–orbit coupling Fermi sheets at 295 K, for the sum over their triangles, in our DFT code, 2 runs (5 atoms): 194 to 594 s each on 32 vCPUs (AMD EPYC, Intel Xeon)."]}